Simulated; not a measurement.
{"formula": "SrPtIn5", "space_group": "P4/mmm", "property": "orbital make-up of the electronic states", "method": {"name": "r²SCAN, with Löwdin's projections of the states", "program": "our DFT code", "known_error": "In our tests on 61 crystals, our DFT code and VASP agreed within 0.05 eV on a centre and 1 point on a share nine times in ten, but another choice of orbitals often changes a share by 10 to 60% of itself, and typically moves a centre by 0.1 eV, or by 0.3 for an early metal's d and 0.7 for a metal's p."}, "notes": ["Our DFT code projects the states on free atoms' orbitals, made orthogonal by Löwdin's method, and our own script averages over energy, so counts and shares are approximate.", "A shell's centre is the mean energy of the middle 80% of its filled states, over all its element's atoms, and its marks are the means around their 10% and 90% points. Its count includes its share of the bonds, so a formally empty shell has one too.", "Energies are from the Fermi level, and states are counted down to −12 eV, or −17 for In 5s and In 5p. A shell may have gaps between its marks, so its centre is a mean and needn't be a level. Weight in a distant band can pull a mark far out, and the centre too.", "Densities of states are of both spins, and are converged to about 5%, except beside narrow peaks and in dips. Those at the Fermi level are averaged over about 0.1 eV, so beside a steep edge they take in its tail.", "The rest of the states lies in shells that aren't named, such as most elements' outer s, or in no orbital, as between the atoms. Most metals' empty p shells aren't projected on, so their neighbours' counts and shares take in part of that weight.", "The empty d shell of Sr is projected on for the shares, and not for the counts.", "The d shell of Sr is wide enough to take in part of the neighbours' states, so its weight at the Fermi level can be too high.", "These states are calculated without spin–orbit coupling, which would split In 5p and Pt 5d."], "values": {"filled_shells": {"Pt 5d": {"electrons_per_atom": 9.0, "centre_eV": -3.65, "lower_mark_eV": -5.1, "upper_mark_eV": -2.2}, "In 5s": {"electrons_per_atom": 1.2, "centre_eV": -5.41, "lower_mark_eV": -8.3, "upper_mark_eV": -1.6}, "In 5p": {"electrons_per_atom": 2.0, "centre_eV": -3.06, "lower_mark_eV": -7.1, "upper_mark_eV": -0.6}}, "states_at_the_fermi_level_per_eV_per_atom": 0.33, "mean_states_per_eV_per_atom_in_ranges_from_the_fermi_level": {"−1.5 to 0 eV": 0.4, "−0.3 to 0 eV": 0.35, "0 to 0.3 eV": 0.32, "0 to 1.5 eV": 0.38}, "shares_at_the_fermi_level_percent": {"In 5p": 59, "In 5s": 15, "Sr 4d": 14, "Pt 5d": 8, "the rest": 4}, "states_at_the_fermi_level_per_eV_per_atom_of_its_element": {"Sr 4d": 0.32, "Pt 5d": 0.18, "In 5s": 0.07, "In 5p": 0.27}}, "structure": {"cell": {"a": 4.772, "c": 7.642}, "sites": [["Sr", "1a", 0, 0, 0], ["Pt", "1b", 0, 0, 0.5], ["In", "1c", 0.5, 0.5, 0], ["In", "4i", 0, 0.5, 0.304]], "relaxed_in": "r²SCAN", "starting_structure": "a calculated one from the Alexandria database"}, "ground_state": {"method": "r²SCAN", "program": "our DFT code", "energy_above_hull_meV_per_atom": 43, "magnetic_order": "none"}, "notes_on_the_results": {"notes": ["Within 1.5 eV of the Fermi level the density of states, per eV and atom and averaged over about 0.1 eV, is highest (0.50) at +0.85 eV. Within 1.5 eV of the Fermi level it is lowest (0.26) at +1.35 eV."]}, "run_times": {"this_property": ["Our DFT code, r²SCAN single point with density of states, 2 runs (7 atoms, 320 k-points, 1,764-point k-mesh for the density of states): 35 to 42 s each on 4 vCPUs (AMD EPYC).", "Of these, the runs added for the analysis of the shells (methods run: r²SCAN) used 2.8 vCPU-minutes.", "Of these, the runs added for the analysis of the Fermi level (methods run: r²SCAN) used 2.3 vCPU-minutes.", "A calculation may also rest on runs that weren't added for it."]}}